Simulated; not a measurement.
{"material": "HfO2 with Al on 6.25% of the cation sites and compensating vacancies on 1.56% of the O sites, as a (001) film at +3% biaxial strain", "wanted": "its permittivity, stiffness and piezoelectric constants", "series": ["Fluorite oxides with 2 Al on cation sites and 1 anion vacancy, in a cell of 32 formula units, as a (001) film at +3% strain: the host changes", "HfO2 with 2 Al on cation sites and 1 anion vacancy, in a cell of 32 formula units, as a (001) film: the strain changes", "HfO2 with 2 X on cation sites and 1 anion vacancy, in a cell of 32 formula units, as a (001) film at +3% strain: the element X changes"], "method": "Plane-wave PAW DFT in our DFT code, at 0 K, in a neutral periodic cell of 32 formula units, Hf30Al2O63, with a smooth cutoff centred at 570 eV (510 in HSE06). Structures were searched with the learned potential PET-MAD, and relaxed on the forces of r²SCAN+rVV10. The cations are in one fixed quasi-random arrangement. Vacancies and guest anions are on the lowest sites that a search of each stress-free phase found. The search for the tetragonal phase leans against forms in which Hf and Zr lose their eighth bond, so such a form can lie lower. The film is a bulk cell with no surfaces, whose plane is held at this strain from the same composition's stress-free polar phase (positive is tensile). It can stretch and shear out of that plane. The other phases are clamped to that plane, each in the lowest of the orientations that fit it best. One that wasn't found may last in an orientation that fits less well. Values in r²SCAN, PBEsol and LDA are each relaxed again in that functional, on its own lattice. Gaps are between the last filled and the first empty level on four k-points that include Γ, after a search for lower electronic states, and HSE06's are on the r²SCAN+rVV10 structures. Optical permittivities and Born charges are by perturbation theory, on k-points that our DFT code refines. The ions' harmonic response, the stiffness and the Berry phases are by finite differences on the k-point (¼, ¼, ¼).", "definitions": "Permittivities are relative and at fixed strain, stiffnesses are at fixed field, and piezoelectric constants are the proper ones. All are those of one domain, with no part from moving walls, hopping defects or a change of phase. Axes 1, 2 and 3 are x, y and z, which lie along or near each cell's a, b and c. In the polar phase a is the long axis, and c points along the polarisation as counted from the fluorite structure. The tetragonal phase has a cell like the fluorite's, and its fourfold axis is that of its largest shift, which is usually a. d33f is along the normal of the film, with the plane across it clamped. A mean is a third of the trace. Stiffnesses are the slopes of the stress in the strained state, and C13 is that of σ3. The effective polar frequency is that at which one vibration with all the Born charges' strength would give the ions' part of the permittivity. The shifts are means along axis 3, for a field or a strain along it, and linearity is tested only there. Coordinations are Hoppe's effective ones.", "known_errors": ["Mean errors of r²SCAN+rVV10 against measurements at room temperature, with marks that were set beforehand: monoclinic and polar fluorites' static permittivity, 17% on 4 values (mark 25%); bulk yttria-stabilised zirconia's static permittivity, 21% on 4 values (mark 20%) and 44% on 1 change with doping, which misses; doped tetragonal and cubic films' static permittivity, 41% on 6 values (mark 25%), which misses; yttria-stabilised zirconia's optical permittivity, 9% on 1 value (mark 10%).", "For HfO2 and its alloys alone, the sizes were off by these amounts: static permittivity −31 to +145% (8 values).", "For ZrO2 and its alloys alone, the sizes were off by these amounts: static permittivity −11 to +27% (6 values); optical permittivity +9% (1 value).", "Laboratories differ by up to about half on these permittivities. Stiffnesses, piezoelectric constants, strained films and uncompensated vacancies weren't checked against measurements.", "Against denser k-meshes, in one or two doped cells, the semilocal permittivities, stiffnesses and e33 moved by 0.2% at most, and the shears' e by under 2%, but the one k-point splits tetragonal HfO2's two equal principal values by up to 6%.", "In 16 polar cells VASP, along our DFT code's patterns of shifts, differed on average by 2.9% in the ions' part of ε33, 3.7% in e33 and 0.6% in C33.", "In 3 doped hafnias, the standard deviation between two or three quasi-random arrangements was 0 to 2% in the monoclinic phase's mean static permittivity, 1 to 5% in the polar one's, 18 to 39% in the tetragonal one's and 7 to 43% in e33.", "In 5 doped zirconias, the standard deviation between two or three quasi-random arrangements was 0 to 1% in the monoclinic phase's mean static permittivity, 1 to 10% in the polar one's, 2 to 7% in the tetragonal one's and 3 to 32% in e33."], "doubts": ["Some of these results are doubtful; see the notes after them."], "phases": {"polar orthorhombic (Pca2₁)": {"not_found": "It relaxed to a structure nearer to the monoclinic phase. It ended 0.13 Å rms from the pure monoclinic phase, with 0 atoms over 0.7 Å from its sites, and 16% of the way to the Pbcn phase."}, "tetragonal (P4₂/nmc)": {"orientation": "It has its fourfold axis in the film's plane.", "mean_static_permittivity": {"r²SCAN+rVV10": 24.3, "LDA": 23.7}, "static_permittivity_normal_to_the_film": {"r²SCAN+rVV10": 26.8, "LDA": 25.5}, "static_permittivity's_principal_values": {"r²SCAN+rVV10": [17.4, 24.0, 31.5], "LDA": [17.9, 23.5, 29.6]}, "mean_optical_permittivity": {"r²SCAN+rVV10": 4.51, "LDA": 4.91}, "gap_eV": {"r²SCAN+rVV10": 4.61, "LDA": 4.13, "HSE06": 5.8}, "lattice_constants_A": {"r²SCAN+rVV10": [5.379, 5.148, 4.988], "LDA": [5.322, 5.107, 4.941]}, "share_of_Hf_and_Zr_with_eight_bonds_of_those_that_vacancies_allow": {"r²SCAN+rVV10": 0.15, "LDA": 0.15}, "no_value": {"r²SCAN": "It distorted past our own limits for counting it as that phase. It ended 0.54 Å rms from the pure tetragonal phase, with 5 atoms over 0.7 Å from its sites, and 19% of the way to the antipolar phase.", "PBEsol": "It distorted past our own limits for counting it as that phase. It ended 0.55 Å rms from the pure tetragonal phase, with 9 atoms over 0.7 Å from its sites, and 20% of the way to the antipolar phase."}, "what_explains_them_in_r²SCAN+rVV10": {"angles_deg": [91.0, 88.1, 90.0], "volume_per_cation_site_A3": 34.51, "density_g_per_cm3": 9.649, "by_element": {"Al": {"coordination": 4.3, "bond_A": 1.835, "bader_charge_e": 2.58, "mean_born_charge_e": 3.12, "shift_against_O_pm_per_MV_per_cm": 0.7}, "Hf": {"coordination": 6.0, "bond_A": 2.118, "bader_charge_e": 2.73, "mean_born_charge_e": 5.07, "shift_against_O_pm_per_MV_per_cm": 1.03}, "O": {"coordination": 3.0, "bond_A": 2.096, "bader_charge_e": -1.38, "mean_born_charge_e": -2.51}}, "mean_stress_in_the_plane_GPa": 8.0, "anions'_mean_tetragonal_shift_along_a_b_c_A": [0.39, 0.01, 0.03], "vacancies'_and_guest_anions'_sites": [{"what": "anion vacancy", "bonded_sites": ["Al", "Hf", "Hf", "Hf"], "nearest_dopant_A": 2.1}], "effective_polar_frequency_per_cm": 269, "ions'_part_of_the_permittivity_33": {"linear": 22.2, "between fields of ±1 MV/cm": 22.4}}}, "monoclinic (P2₁/c)": {"orientation": "It has its long axis (when stress-free) in the film's plane and its twofold axis in the film's plane.", "mean_static_permittivity": {"r²SCAN+rVV10": 17.4, "r²SCAN": 17.8, "PBEsol": 18.2, "LDA": 17.4}, "static_permittivity_normal_to_the_film": {"r²SCAN+rVV10": 19.1, "r²SCAN": 19.4, "PBEsol": 20.0, "LDA": 19.2}, "static_permittivity's_principal_values": {"r²SCAN+rVV10": [15.0, 17.8, 19.5], "r²SCAN": [15.3, 18.1, 19.9], "PBEsol": [15.7, 18.6, 20.3], "LDA": [15.0, 17.9, 19.4]}, "mean_optical_permittivity": {"r²SCAN+rVV10": 4.45, "r²SCAN": 4.42, "PBEsol": 4.82, "LDA": 4.84}, "gap_eV": {"r²SCAN+rVV10": 4.56, "r²SCAN": 4.63, "PBEsol": 3.99, "LDA": 3.92, "HSE06": 5.71}, "lattice_constants_A": {"r²SCAN+rVV10": [5.379, 5.148, 5.064], "r²SCAN": [5.401, 5.161, 5.079], "PBEsol": [5.375, 5.148, 5.066], "LDA": [5.322, 5.107, 5.02]}, "what_explains_them_in_r²SCAN+rVV10": {"angles_deg": [90.2, 99.5, 90.0], "volume_per_cation_site_A3": 34.58, "density_g_per_cm3": 9.629, "by_element": {"Al": {"coordination": 5.0, "bond_A": 1.919, "bader_charge_e": 2.59, "mean_born_charge_e": 3.3, "shift_against_O_pm_per_MV_per_cm": 0.51}, "Hf": {"coordination": 6.5, "bond_A": 2.122, "bader_charge_e": 2.72, "mean_born_charge_e": 5.06, "shift_against_O_pm_per_MV_per_cm": 0.6}, "O": {"coordination": 3.3, "bond_A": 2.11, "bader_charge_e": -1.38, "mean_born_charge_e": -2.51}}, "mean_stress_in_the_plane_GPa": 4.3, "vacancies'_and_guest_anions'_sites": [{"what": "anion vacancy", "bonded_sites": ["Al", "Hf", "Hf"], "nearest_dopant_A": 2.1}], "effective_polar_frequency_per_cm": 336, "ions'_part_of_the_permittivity_33": {"linear": 14.6, "between fields of ±1 MV/cm": 14.6}}}}, "changes": {"from": "HfO2 with Al on 6.25% of the cation sites and compensating vacancies on 1.56% of the O sites, as a (001) film at 0% biaxial strain", "the tetragonal phase's static permittivity normal to the film, with its fourfold axis in the film's plane": {"r²SCAN+rVV10": -5.7, "LDA": -6.7, "methods_agree_on_the_sign": "yes", "note": "In at least one method the other case's tetragonal cell is far from its pure phase."}}, "r²SCAN+rVV10_structure_of_the_tetragonal_phase": {"cell_A": [[10.759, 0.0, 0.0], [0.0, 10.296, 0.0], [0.332, -0.18, 9.969]], "fractional_positions": {"Al": "0.0229 0.9814 0.0235; 0.2109 0.4381 0.2308", "Hf": "0.0063 0.9976 0.5192; 0.9729 0.2191 0.2563; 0.0115 0.2272 0.7745; 0.0103 0.4747 0.0282; 0.0115 0.4936 0.5216; 0.9737 0.7489 0.2627; 0.0078 0.7387 0.7802; 0.2490 0.9685 0.2439; 0.2532 0.9872 0.7631; 0.2506 0.2199 0.0200; 0.2492 0.2407 0.4990; 0.2435 0.4778 0.7639; 0.2466 0.7150 0.0109; 0.2195 0.7474 0.5111; 0.5130 0.0121 0.9707; 0.4795 0.9868 0.4730; 0.5001 0.2483 0.2278; 0.4911 0.2552 0.7251; 0.5206 0.5170 0.9724; 0.5062 0.4869 0.4841; 0.5049 0.7532 0.2162; 0.4801 0.7481 0.7081; 0.7349 0.0088 0.2368; 0.7438 0.0427 0.7324; 0.7496 0.2761 0.9847; 0.7663 0.2829 0.5045; 0.7368 0.5181 0.2348; 0.7443 0.5439 0.7283; 0.7568 0.7834 0.9856; 0.7510 0.7856 0.5029", "O": "0.1510 0.0931 0.1345; 0.0796 0.1466 0.3981; 0.1549 0.1123 0.6386; 0.0958 0.0904 0.8932; 0.0928 0.3402 0.1482; 0.1816 0.4064 0.4009; 0.0988 0.3640 0.6453; 0.1654 0.3494 0.8947; 0.1687 0.5760 0.1382; 0.0778 0.6466 0.3992; 0.1480 0.6126 0.6449; 0.0955 0.6027 0.8974; 0.0935 0.8462 0.1267; 0.1415 0.8876 0.3879; 0.0917 0.8601 0.6334; 0.1769 0.8399 0.8691; 0.4048 0.1151 0.1135; 0.3243 0.0938 0.3762; 0.4036 0.1234 0.6087; 0.3477 0.1290 0.8670; 0.3327 0.3463 0.1523; 0.4227 0.3351 0.3951; 0.3450 0.3683 0.6317; 0.4173 0.3862 0.8722; 0.4092 0.6261 0.0984; 0.3882 0.6323 0.5612; 0.3452 0.6310 0.8438; 0.3460 0.8586 0.1073; 0.3863 0.8397 0.3599; 0.3363 0.8729 0.6127; 0.4256 0.8937 0.8426; 0.6583 0.1411 0.1084; 0.5707 0.1013 0.3418; 0.6509 0.1564 0.6071; 0.5957 0.1596 0.8614; 0.5916 0.3888 0.1156; 0.6659 0.3859 0.3757; 0.5996 0.3984 0.6326; 0.6807 0.4226 0.8790; 0.6586 0.6398 0.0972; 0.5566 0.5988 0.3275; 0.6391 0.6432 0.5915; 0.5930 0.6565 0.8434; 0.5953 0.8926 0.1085; 0.6396 0.8665 0.3623; 0.5899 0.8908 0.6140; 0.6774 0.9216 0.8757; 0.9100 0.0775 0.1278; 0.8179 0.1433 0.3618; 0.9054 0.1468 0.6191; 0.8432 0.1447 0.8632; 0.8421 0.3598 0.1403; 0.9236 0.3724 0.3908; 0.8508 0.4066 0.6325; 0.9234 0.3651 0.8944; 0.9098 0.6012 0.1388; 0.8136 0.6474 0.3657; 0.9002 0.6473 0.6216; 0.8444 0.6460 0.8667; 0.8266 0.8439 0.1574; 0.8974 0.8896 0.3909; 0.8451 0.9035 0.6362; 0.9323 0.8718 0.9157"}}, "notes_on_the_results": {"doubts": ["In every method the tetragonal cell has distorted with the cell's own period, and only 15% of the Hf and Zr that could have eight bonds keep them. That can halve its permittivity."]}, "run_times": ["one phase's search with PET-MAD, and its r²SCAN+rVV10 relaxations in our DFT code, 6 runs (95 atoms): 929 to 3,244 s each on 4 vCPUs (AMD EPYC).", "one phase's r²SCAN+rVV10 relaxations in our DFT code as a clamped film, with starts and steps from PET-MAD, 3 runs (95 atoms): 175 to 247 s each on 8 vCPUs (AMD EPYC).", "r²SCAN+rVV10 relaxations and responses to fields and strains, for 2 phases, in our DFT code (95 atoms): 2,156 s on 16 vCPUs (AMD EPYC).", "the phases relaxed again in r²SCAN, in our DFT code, with steps from PET-MAD (95 atoms): 207 s on 8 vCPUs (AMD EPYC).", "r²SCAN relaxations and responses to fields and strains, for 1 phase, in our DFT code (95 atoms): 459 s on 16 vCPUs (AMD EPYC).", "the phases relaxed again in PBEsol, in our DFT code, with steps from PET-MAD (95 atoms): 234 s on 8 vCPUs (AMD EPYC).", "PBEsol relaxations and responses to fields and strains, for 1 phase, in our DFT code (95 atoms): 405 s on 16 vCPUs (AMD EPYC).", "the phases relaxed again in LDA, in our DFT code, with steps from PET-MAD (95 atoms): 150 s on 8 vCPUs (Intel Xeon).", "LDA relaxations and responses to fields and strains, for 2 phases, in our DFT code (95 atoms): 711 s on 16 vCPUs (AMD EPYC).", "HSE06 single points in our DFT code, with a search for lower electronic states (95 atoms): 23 s on one H100."]}